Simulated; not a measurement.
{"formula": "RbLiFeBr4", "space_group": "I-4", "property": "magnetic ground state among collinear orders", "method": {"name": "r²SCAN+U+rVV10 (U = 2.5 eV on Fe)", "program": "dft", "known_error": "On oxides and halides with a U in our tests, it told rightly whether a magnet has a net moment or is an antiferromagnet in 158 of 184, missed measured ordered moments by 0.3 μB on average, and gave an order to 10 of 11 that really have none. Its competing phases and elements may have used any of our builds. Put on one zero, their energies agreed within 0.13 meV per atom in nine of ten, but about one magnetic run in fifty ended in another state."}, "notes": ["The moments are spins alone, and a site's is that within a sphere whose radius is about 0.4 of its atom's shortest bond.", "In our tests on five chlorides and bromides, the gap in r²SCAN with a U was up to 1.5 eV too narrow."], "caution": "Some of these results are doubtful; see the notes after them.", "structure": {"cell": {"a": 7.389, "c": 8.766}, "sites": [["Rb", "2a", 0, 0, 0], ["Li", "2b", 0, 0, 0.5], ["Fe", "2c", 0, 0.5, 0.25], ["Br", "8g", 0.1682, 0.2398, 0.3586]], "relaxed_in": "r²SCAN+U+rVV10 (U = 2.5 eV on Fe)", "starting_structure": "a calculated one from the Alexandria database"}, "values": {"magnetic_order": "ferromagnetic", "kind_of_order_is_decided_in_this_method": false, "net_moment_μB_per_formula_unit": 4.0, "magnetisation_T": 0.19, "site_moments_μB": {"Fe": 3.59}, "list_of_orders": [{"order": "spins opposed in half of the Fe–Fe pairs at 6.82 Å and all at 7.39 Å", "energy_meV_per_magnetic_atom": -0.1}, {"order": "spins opposed in half of the Fe–Fe pairs at 6.82 Å and half at 7.39 Å", "energy_meV_per_magnetic_atom": 0.0}, {"order": "parallel spins", "energy_meV_per_magnetic_atom": 0}, {"order": "spins opposed in all of the Fe–Fe pairs at 6.82 Å and none at 7.39 Å", "energy_meV_per_magnetic_atom": 0.1}]}, "ground_state": {"method": "r²SCAN+U+rVV10", "program": "dft", "energy_above_hull_meV_per_atom": 96}, "notes_on_the_results": {"notes": ["By their coarse meshes of k-points, the list's energies can be several meV off.", "The lowest orders that were compared lie within 1 meV per magnetic atom of each other, so in this method the crystal would order only below about 10 K, if at all, unless other pairs of spins couple more strongly.", "The magnetic order is undecided, since the lowest states are too close to rank with confidence. One of them has opposed spins and no net moment, and the values are for another.", "No state is clearly lower than this one, of those found from nine collinear starts. The list's distances and energies, per Fe, are from rougher runs with fewer k-points, on the structure relaxed from parallel spins. With the full k-points, and relaxed only where that promised a gain, the best other state lies 0.1 meV per Fe lower. That is so slight that parallel spins are shown by convention. The gap depends on the order: in r²SCAN+U+rVV10 and on the same k-points, another state, with opposed spins and no net moment, has a gap that is 0.08 eV wider. The list leaves out the state without moments, which lies at +4323.", "The electrons with a U may settle in several states, and this is the lowest that a search found in this cell."]}}